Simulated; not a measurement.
{"subject": "Segregation of Cl in place of Al to the Σ11 (113)[1-10] symmetric tilt boundary of Al3Sc (L12)", "series": ["Guests in place of Al at the Σ11 (113)[1-10] symmetric tilt boundary of Al3Sc (L12), in which the guest changes", "Cl in place of Al at the grain boundaries of Al3Sc (L12), in which the boundary changes"], "method": "Plane-wave PAW r²SCAN, at a cutoff of 360 eV, with no spin–orbit coupling, zero-point energy or entropy. The periodic cell has 176 sites and one guest for every 1.11 nm² of the boundary, 10.0 Å from its images. Its size is fixed, and its second boundary, whose atoms are held, is 13.8 Å away. The learned potential PET-MAD proposed forms at the boundary from 55 starts. r²SCAN relaxed 7 of those forms, mostly the likeliest to be lowest. The perfect crystal, in a cell of 108 sites, was searched likewise. Throughout, the perfect crystal included, the guest replaces one Al atom. It may prefer another sort of site, which isn't compared here. A guest beside a vacancy wasn't tried, and a large one may lie lower there. Relaxations ran to 0.015 eV/Å, looser than the program's default, on 4 k-points with a Gaussian smearing of 0.25 eV. Each energy is a single point on 18 k-points, at a smearing of 0.15 eV, with a search for lower electronic states, extrapolated to no smearing. In those the program solves a few k-points and interpolates to the rest, which isn't its default, and the search's trials take a coarser mesh. The other cells' meshes are about as dense. The other methods are such single points on r²SCAN's lowest structures, scaled to their own volume of Al3Sc: PBEsol (390 eV, lengths × 0.9961) and RPBE (390 eV, lengths × 1.0128). Neighbours are an element's atoms up to 1.25 times as far as its nearest. A segregation energy is a form's energy less that of the guest's lowest form in the perfect crystal, so a negative one means that the boundary binds it. Whether the guest would dissolve or precipitate isn't tested.", "known_errors": "In our tests on 6 cases in conducting compounds, twice the area moved the lowest segregation energy by 0.03 eV on average (3% of the mean size, and at most 0.05 eV), and the change in the work of separation by 0.02 eV on average (2% of the mean size, and at most 0.03 eV). Harder searches on other potentials found a form over 0.05 eV lower, in the bulk or at the boundary, in 1 of 20 random cases, and on the faces in 1 of 20. The wider cells were of NiAl, RuAl and TiN, the searches were in those, ZrN and TaN, and neither had a silicide or an antisite.", "lab_check": "Too few measurements could be compared to pass or fail our segregation energies in conducting compounds. Against the only one, a loosely measured free energy in NiAl, r²SCAN bound the guest too strongly, by 438% of the measured size.", "clean_boundary": {"method": "r²SCAN", "crystal": "L12", "sigma": 11, "disorientation_deg": 50.48, "energy_J_m2": 0.538, "excess_volume_A": 0.29, "work_of_separation_J_m2": 2.57, "roomiest_hole_radius_A": 2.23, "roomiest_hole_radius_in_the_bulk_A": 2.04, "repeat_in_coincidence_cells": 1, "found_by": "A search of 1,468 trials on interatomic potentials, ranked by the learned PET-MAD, varied the grains' slide, the boundary's number of atoms and its repeat, at the crystal's composition. r²SCAN relaxed the lowest candidates, and this is the lowest of those that ended soundly, or the simplest that ties with it."}, "in_the_perfect_crystal": [{"form": "in place of Al", "r²SCAN": {"site_without_the_guest": {"neighbours": "4 Sc at a mean 2.89 Å and 8 Al at a mean 2.89 Å", "Voronoi_volume_A3": 17.1}, "guest_off_that_site_A": 0.39, "guest_to_neighbours_A": {"Al": [2.74, 2.76, 2.87, 2.88, 3.19, 3.21, 3.28, 3.29], "Sc": [2.74, 2.84, 2.89, 3.0]}, "guest_Voronoi_volume_A3": 18.1, "largest_move_of_the_host_A": 0.17, "guest_Bader_charge_e": -1.0}}], "at_the_boundary": [{"form": "in place of Al, on the plane (the roomiest site)", "such_places_per_nm2": 1.81, "r²SCAN": {"site_without_the_guest": {"neighbours": "4 Sc at a mean 2.98 Å and 8 Al at a mean 2.94 Å", "Voronoi_volume_A3": 18.5}, "guest_off_that_site_A": 0.73, "guest_to_neighbours_A": {"Sc": [2.51, 2.51, 2.85, 2.87], "Al": [3.08, 3.08, 3.08, 3.08, 3.51, 3.51, 3.52, 3.52, 3.75, 3.76, 3.76, 3.76]}, "guest_Voronoi_volume_A3": 19.5, "largest_move_of_the_host_A": 0.14, "guest_Bader_charge_e": -0.93, "segregation_energy_eV": -1.53}}, {"form": "in place of Al, 1.4 Å from the plane", "such_places_per_nm2": 3.61, "r²SCAN": {"site_without_the_guest": {"neighbours": "7 Al at a mean 2.88 Å and 4 Sc at a mean 2.89 Å", "Voronoi_volume_A3": 17.8}, "guest_to_neighbours_A": {"Sc": [2.69, 2.7, 2.77, 2.79], "Al": [2.92, 3.0, 3.01, 3.02, 3.03, 3.2, 3.21]}, "guest_Voronoi_volume_A3": 18.3, "largest_move_of_the_host_A": 0.24, "guest_Bader_charge_e": -0.98, "segregation_energy_eV": -0.8}}, {"form": "in place of Al, on the plane", "such_places_per_nm2": 3.61, "r²SCAN": {"site_without_the_guest": {"neighbours": "8 Al at a mean 2.93 Å and 4 Sc at a mean 3.00 Å", "Voronoi_volume_A3": 18.5}, "guest_off_that_site_A": 0.86, "guest_to_neighbours_A": {"Al": [2.44, 2.92, 2.92], "Sc": [2.55, 2.56]}, "guest_Voronoi_volume_A3": 19.7, "largest_move_of_the_host_A": 0.32, "guest_Bader_charge_e": -1.03, "segregation_energy_eV": -0.77}}, {"form": "in place of Al, 1.3 Å from the plane", "such_places_per_nm2": 7.22, "r²SCAN": {"site_without_the_guest": {"neighbours": "8 Al at a mean 2.86 Å and 3 Sc at a mean 2.94 Å", "Voronoi_volume_A3": 17.7}, "guest_off_that_site_A": 0.75, "guest_to_neighbours_A": {"Al": [2.49, 2.54, 2.82, 3.01], "Sc": [2.56, 3.05]}, "guest_Voronoi_volume_A3": 19.4, "largest_move_of_the_host_A": 0.26, "guest_Bader_charge_e": -1.06, "segregation_energy_eV": -0.66}}, {"form": "in place of Al, 2.6 Å from the plane", "such_places_per_nm2": 3.61, "r²SCAN": {"site_without_the_guest": {"neighbours": "8 Al at a mean 2.92 Å and 4 Sc at a mean 2.88 Å", "Voronoi_volume_A3": 17.4}, "guest_to_neighbours_A": {"Sc": [2.71, 2.75, 2.79, 2.8], "Al": [2.92, 2.92, 2.96, 2.96, 3.13, 3.15, 3.3, 3.3]}, "guest_Voronoi_volume_A3": 18.1, "largest_move_of_the_host_A": 0.21, "guest_Bader_charge_e": -0.96, "segregation_energy_eV": -0.58}}, {"form": "in place of Al, 2.5 Å from the plane", "such_places_per_nm2": 7.22, "r²SCAN": {"site_without_the_guest": {"neighbours": "4 Sc at a mean 2.90 Å and 8 Al at a mean 2.91 Å", "Voronoi_volume_A3": 17.4}, "guest_off_that_site_A": 0.58, "guest_to_neighbours_A": {"Sc": [2.59, 2.67, 2.89], "Al": [2.64, 2.74, 3.1, 3.1, 3.14, 3.24]}, "guest_Voronoi_volume_A3": 18.6, "largest_move_of_the_host_A": 0.37, "guest_Bader_charge_e": -1.01, "segregation_energy_eV": -0.54}}, {"form": "in place of Al, 3.9 Å from the plane (the tightest site)", "such_places_per_nm2": 7.22, "r²SCAN": {"site_without_the_guest": {"neighbours": "4 Sc at a mean 2.86 Å and 8 Al at a mean 2.90 Å", "Voronoi_volume_A3": 17.0}, "guest_off_that_site_A": 0.46, "guest_to_neighbours_A": {"Sc": [2.64, 2.73, 2.81, 2.88], "Al": [2.75, 2.81, 2.95, 2.96, 3.26, 3.3, 3.31, 3.33]}, "guest_Voronoi_volume_A3": 17.9, "largest_move_of_the_host_A": 0.41, "guest_Bader_charge_e": -1.01, "segregation_energy_eV": -0.42}}], "lowest_form": {"segregation_energy_eV": {"r²SCAN": -1.53, "PBEsol": -1.31, "RPBE": -1.28}, "agreement": "The methods agree on the sign. In r²SCAN, PBEsol and RPBE the boundary binds the guest. They span 0.25 eV, or 16% of the largest."}, "cohesion": {"method": "The cell is parted at the weakest cut that was found for the clean boundary (others may be as weak) by 13 Å of vacuum, with a dipole correction, and relaxed. The change in the work of separation is the guest's energy on the faces less that in its lowest form at the boundary (Rice and Wang's measure), so a positive one strengthens it and a negative one embrittles it. This is ideal brittle parting, with no plasticity, and it matters only as far as the guest gathers there. r²SCAN relaxed 4 of the potential's forms on the faces.", "lab_check": "Too few measurements could be compared to pass or fail our changes to cohesion in conducting compounds. r²SCAN had the right sign for 0 of 2 guests that mechanical tests find to strengthen NiAl's boundaries, or for 2 of 2 with the guest left where the cut finds it. No other compound was checked.", "with_the_guest_in_its_lowest_form_on_or_just_under_either_face": {"form": "1.3 Å beyond the outermost plane of a face that ends in Al and Sc, with one Al site left empty 2.3 Å away", "r²SCAN": {"site_without_the_guest": {"neighbours": "5 Al at a mean 2.83 Å and 2 Sc at a mean 2.86 Å"}, "guest_off_that_site_A": 2.31, "guest_to_neighbours_A": {"Al": [2.22], "Sc": [2.65]}, "largest_move_of_the_host_A": 0.43, "guest_Bader_charge_e": -0.88, "change_in_work_function_eV": 0.02, "segregation_energy_eV": -4.02}, "change_in_work_of_separation_eV_per_guest": {"r²SCAN": -2.49, "PBEsol": -2.17, "RPBE": -2.39}, "at_this_coverage": {"r²SCAN": {"J_m2": -0.36, "percent_of_the_clean_work": -14.0}}, "agreement": "The methods agree on the sign. In r²SCAN, PBEsol and RPBE it lowers the work of separation of the boundary. They span 0.32 eV, or 13% of the largest."}, "with_the_guest_left_where_that_cut_finds_it": {"form": "1.2 Å beyond the outermost plane of a face that ends in Al and Sc, with one Al site left empty 1.7 Å away", "r²SCAN": {"site_without_the_guest": {"neighbours": "4 Al at a mean 2.78 Å and 3 Sc at a mean 2.92 Å"}, "guest_off_that_site_A": 1.73, "guest_to_neighbours_A": {"Sc": [2.53, 2.68]}, "largest_move_of_the_host_A": 0.26, "guest_Bader_charge_e": -0.81, "change_in_work_function_eV": 0.09, "segregation_energy_eV": -3.83}, "change_in_work_of_separation_eV_per_guest": {"r²SCAN": -2.3, "PBEsol": -2.05, "RPBE": -2.24}, "at_this_coverage": {"r²SCAN": {"J_m2": -0.33, "percent_of_the_clean_work": -12.9}}, "agreement": "The methods agree on the sign. In r²SCAN, PBEsol and RPBE it lowers the work of this parting, which isn't the easiest. They span 0.25 eV, or 11% of the largest."}}, "structure": {"about": "The lowest form at the boundary, relaxed in r²SCAN, in Å, from the guest outwards. The boundary is normal to z.", "cell": [[11.559, 0.0, 0.0], [-2.89, 9.584, 0.0], [0.0, 0.0, 27.679]], "atoms": "Cl 0.00 0.00 0.00; Sc 0.00 -1.98 -1.54; Sc 0.00 -1.98 1.54; Sc -2.78 0.62 0.00; Sc 2.79 0.64 0.00; Al -1.50 0.22 2.68; Al 1.50 0.22 2.68; Al -1.50 0.22 -2.68; Al 1.50 0.22 -2.68; Al -1.43 2.91 1.34; Al -1.43 2.91 -1.34; Al 1.44 2.92 1.34; Al 1.44 2.92 -1.34; Al 2.90 -1.94 1.39; Al 2.90 -1.94 -1.40; Al -2.89 -1.95 -1.40; Al -2.90 -1.95 1.39; Al 1.48 -4.08 0.00; Al -1.46 -4.11 0.00; Al 0.00 2.39 3.80; Al 0.00 2.39 -3.80; Al -1.46 -2.41 3.90; Al -1.46 -2.41 -3.90; Al 1.46 -2.41 3.90; Al 1.46 -2.41 -3.90; Al -4.33 0.27 2.55; Al -4.33 0.27 -2.55; Al 4.33 0.27 2.55; Al 4.33 0.27 -2.55; Sc 0.00 -0.22 5.09; Sc 0.00 -0.22 -5.09; Al 0.00 -4.63 2.56; Al 0.00 -4.63 -2.56; Sc -2.89 2.40 3.84; Sc 2.89 2.40 3.84; Sc -2.89 2.40 -3.85; Sc 2.89 2.41 -3.84; Al -4.35 2.86 -1.35; Al -4.35 2.86 1.35; Al 4.35 2.87 -1.35; Al 4.36 2.87 1.35; Al -5.78 0.74 0.00; Al -2.90 -0.22 5.08; Al 2.90 -0.22 5.08; Al -2.90 -0.22 -5.08; Al 2.90 -0.22 -5.08; Al 4.29 -4.08 0.00; Al -4.30 -4.11 0.00; Sc -2.88 -4.54 2.62; Sc -2.88 -4.54 -2.62; Sc 2.88 -4.53 2.63; Sc 2.88 -4.53 -2.63; Al -4.33 -2.39 3.86; Al -4.32 -2.39 -3.86; Al 4.33 -2.39 -3.86; Al 4.33 -2.39 3.86; Sc 5.78 -1.93 1.47; Sc 5.79 -1.93 -1.48; Al 1.45 1.96 6.32; Al -1.44 1.96 6.32; Al -1.44 1.96 -6.32; Al 1.44 1.96 -6.32; Al 0.00 -2.83 6.34; Al 0.00 -2.83 -6.34; Al 1.45 4.57 5.08; Al -1.44 4.56 5.09; Al -1.44 4.56 -5.09; Al 1.45 4.57 -5.08; Al -5.78 2.40 3.81; Al -5.78 2.40 -3.81; Sc -2.89 -2.84 6.32; Sc -2.89 -2.84 -6.32; Sc 2.90 -2.84 6.33; Sc 2.90 -2.84 -6.33; Sc 5.78 -0.22 5.05; Sc 5.78 -0.22 -5.06; Al -1.44 -0.65 7.55; Al 1.45 -0.65 7.55; Al -1.44 -0.65 -7.55; Al 1.45 -0.65 -7.55; Al 5.78 -4.60 2.55; Al 5.78 -4.60 -2.55; Al -4.34 1.95 6.31; Al 4.34 1.95 6.31; Al -4.33 1.95 -6.31; Al 4.34 1.95 -6.31; Al 4.33 4.57 5.07; Al 4.33 4.57 -5.07; Al -4.33 4.57 5.08; Al -4.33 4.57 -5.08; Al 0.00 4.13 7.54; Al 0.00 4.13 -7.54; Al -4.34 -0.65 7.55; Al -4.34 -0.65 -7.55; Al 4.34 -0.65 7.55; Al 4.34 -0.65 -7.55; Sc 0.00 1.51 8.81; Sc 0.00 1.51 -8.81; Al 5.78 -2.83 6.32; Al 5.78 -2.83 -6.32; Sc 2.89 4.14 7.54; Sc -2.89 4.13 7.54; Sc -2.89 4.13 -7.54; Sc 2.89 4.14 -7.54; Al 2.89 1.52 8.79; Al -2.89 1.52 8.80; Al 2.89 1.52 -8.80; Al -2.89 1.52 -8.80; Al -1.45 -3.27 8.78; Al -1.45 -3.27 -8.78; Al 1.45 -3.27 8.78; Al 1.45 -3.27 -8.79; Al 0.00 -1.10 10.04; Al 0.00 -1.10 -10.04; Al -4.33 -3.27 8.78; Al -4.33 -3.27 -8.78; Al 4.34 -3.27 8.78; Al 4.33 -3.27 -8.78; Al -5.78 4.13 7.54; Al -5.78 4.13 -7.54; Sc -2.89 -1.10 10.01; Sc -2.89 -1.10 -10.01; Sc 2.89 -1.10 10.01; Sc 2.89 -1.10 -10.01; Sc -5.78 1.52 8.80; Sc -5.78 1.52 -8.80; Al -1.44 3.70 9.99; Al 1.45 3.70 9.99; Al -1.44 3.70 -9.99; Al 1.45 3.70 -9.99; Al 1.46 1.04 11.29; Al -1.45 1.05 11.29; Al 1.46 1.04 -11.29; Al -1.45 1.04 -11.29; Al -4.33 3.70 9.99; Al -4.33 3.70 -9.99; Al 4.33 3.70 9.99; Al 4.33 3.70 -9.99; Al 5.78 -1.10 10.04; Al 5.78 -1.09 -10.04; Sc 0.00 -3.74 11.23; Sc 0.00 -3.74 -11.23; Al -4.32 1.04 11.29; Al -4.32 1.04 -11.29; Al 4.33 1.05 11.29; Al 4.33 1.04 -11.29; Al -2.89 -3.68 11.29; Al -2.89 -3.68 -11.29; Al 2.89 -3.68 11.29; Al 2.89 -3.68 -11.29; Al -1.43 -1.57 12.49; Al 1.44 -1.57 12.49; Al -1.43 -1.57 -12.49; Al 1.44 -1.57 -12.49; Sc 0.00 3.25 12.37; Sc 0.00 3.25 -12.37; Sc 5.78 -3.73 11.23; Sc 5.78 -3.73 -11.23; Al -2.89 3.26 12.45; Al -2.89 3.26 -12.45; Al 2.89 3.26 12.45; Al 2.89 3.26 -12.45; Al -4.34 -1.57 12.49; Al -4.34 -1.57 -12.49; Al 4.35 -1.57 12.49; Al 4.35 -1.57 -12.49; Al 0.00 0.56 13.84; Sc -5.78 3.25 12.37; Sc -5.78 3.25 -12.37; Sc -2.89 0.69 13.84; Sc 2.89 0.69 13.84; Al -1.41 -4.16 13.84; Al 1.41 -4.16 13.84; Al -5.78 0.56 13.84; Al -4.37 -4.16 13.84; Al 4.37 -4.16 13.84"}, "run_times": ["relaxations with the learned potential PET-MAD, which propose the guest's sites, 3 runs (108 to 176 atoms): 177 to 410 s each on 16 vCPUs (AMD EPYC).", "r²SCAN relaxation, 17 runs (108 to 176 atoms): 44 to 1,067 s each on 8 vCPUs (AMD EPYC, Intel Xeon).", "r²SCAN single point, with a search for lower electronic states, in the DFT code, 2 runs (108 atoms): 219 to 231 s each on 8 vCPUs (AMD EPYC).", "PBEsol stresses of the perfect crystal, for its lattice, in the DFT code (4 atoms): 5 s on 16 vCPUs (AMD EPYC).", "PBEsol single point, with a search for lower electronic states, in the DFT code, 2 runs (108 atoms): 98 to 109 s each on 8 vCPUs (AMD EPYC).", "RPBE stresses of the perfect crystal, for its lattice, in the DFT code (4 atoms): 5 s on 16 vCPUs (AMD EPYC).", "RPBE single point, with a search for lower electronic states, in the DFT code, 2 runs (108 atoms): 78 to 102 s each on 8 vCPUs (AMD EPYC).", "r²SCAN single point, with a search for lower electronic states, in the DFT code, 10 runs (176 atoms): 670 to 1,755 s each on 16 vCPUs (AMD EPYC, Intel Xeon).", "PBEsol single point, with a search for lower electronic states, in the DFT code, 3 runs (176 atoms): 424 to 494 s each on 16 vCPUs (AMD EPYC, Intel Xeon).", "PBEsol single point, with a search for lower electronic states, in the DFT code, 2 runs (176 atoms): 18 to 27 s each on one H200.", "RPBE single point, with a search for lower electronic states, in the DFT code, 3 runs (176 atoms): 317 to 494 s each on 16 vCPUs (AMD EPYC, Intel Xeon).", "RPBE single point, with a search for lower electronic states, in the DFT code, 2 runs (176 atoms): 20 to 28 s each on one H200.", "r²SCAN single point, with a search for lower electronic states, in the DFT code (176 atoms): 43 s on one H200."]}